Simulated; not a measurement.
{"formula": "SrMnAgP", "space_group": "P4/nmm", "property": "plasma frequency and Fermi velocity", "method": {"name": "r²SCAN", "program": "The DFT code and BoltzTraP2 26.3.1", "known_error": "In our tests on 28 metals, its plasma frequencies missed the measured ones by 13% in the median and were mostly too high, most of all in the magnets Fe and FeSn, at 1.7 and 2.6 times the measured."}, "notes": ["BoltzTraP2 interpolated the bands from 702 irreducible k-points. The sums over the Fermi surface are at 300 K, without spin–orbit coupling. The plasma frequency is Drude's, unscreened. All electrons are taken to have one mean free path λ, which isn't calculated. Correlations that make electrons heavier are left out.", "These are the figures of the magnetic order that is given, and can change much with that order.", "The remaining notes are on the crystal's structure and ground state.", "r²SCAN can give a metal moments that are too large, or that the real one lacks, and can choose the wrong order."], "structure": {"origin_choice": 2, "cell": {"a": 3.939, "c": 11.375}, "sites": [["Sr", "2c", 0.25, 0.25, 0.2609], ["Mn", "2a", 0.75, 0.25, 0], ["Ag", "2b", 0.75, 0.25, 0.5], ["P", "2c", 0.25, 0.25, 0.8747]], "relaxed_in": "r²SCAN", "starting_structure": "a calculated one from the Alexandria database"}, "values": {"plasma_frequency_eV": 1.72, "rms_fermi_velocity_1e5_m_per_s": 2.56, "resistivity_times_mean_free_path_1e-16_ohm_m2": 50.9, "lowest_plasma_frequency_eV": 1.28, "highest_plasma_frequency_eV": 1.9, "resistivity_times_mean_free_path_along_best_axis_1e-16_ohm_m2": 45.5, "resistivity_times_mean_free_path_along_worst_axis_1e-16_ohm_m2": 66.7}, "ground_state": {"method": "r²SCAN", "program": "dft", "energy_above_hull_meV_per_atom": 67, "magnetic_order": "antiferromagnetic"}, "notes_on_the_results": {"notes": ["The plasma frequency is 1.90 eV in the ab plane and 1.28 along c, with a root mean square of 1.72. On their own k-mesh, these sums have 0.38 states per eV and atom at the Fermi level.", "The resistivity times λ is 45.5 × 10⁻¹⁶ Ω m² in the ab plane and 66.7 along c, with a harmonic mean of 50.9."]}, "run_times": {"this_property": ["r²SCAN single point with band energies, 7 runs (8 atoms, 648 k-points, spin-polarised): from 24 s (bands at 126 k-points) to 38 s (bands at 702 k-points) on 16 vCPUs (AMD EPYC), summing to 3.5 min.", "BoltzTraP2, band interpolation and Boltzmann transport, 4 runs (8 atoms, 8 bands): from 7 s (300 irreducible k-points) to 10 s (702 irreducible k-points) on 4 vCPUs (AMD EPYC), summing to 33 s.", "Together these used 58 vCPU-minutes."]}}